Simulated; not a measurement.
{"formula": "Cu4NiSe4", "space_group": "I-42m", "property": "plasma frequency and Fermi velocity", "method": {"name": "r²SCAN", "program": "The DFT code and BoltzTraP2 26.3.1", "known_error": "In our tests on 28 metals, its plasma frequencies missed the measured ones by 13% in the median and were mostly too high, most of all in the magnets Fe and FeSn, at 1.7 and 2.6 times the measured."}, "notes": ["BoltzTraP2 interpolated the bands from 3727 irreducible k-points. The sums over the Fermi surface are at 300 K, without spin–orbit coupling, averaged over magnetic domains. The plasma frequency is Drude's, unscreened. All electrons are taken to have one mean free path λ, which isn't calculated. Correlations that make electrons heavier are left out.", "These are the figures of the magnetic order that is given, and can change much with that order.", "The remaining notes are on the crystal's structure and ground state.", "r²SCAN can give a metal moments that are too large, or that the real one lacks, and can choose the wrong order."], "caution": "The crystal's structure or ground state is in some doubt; see the notes after the results.", "structure": {"cell": {"a": 5.506, "c": 11.111}, "sites": [["Cu", "4c", 0, 0.5, 0], ["Cu", "4e", 0, 0, 0.2424], ["Ni", "2a", 0, 0, 0], ["Se", "8i", 0.2464, 0.2464, 0.3755]], "relaxed_in": "r²SCAN", "starting_structure": "a calculated one from the Alexandria database"}, "values": {"plasma_frequency_eV": 1.87, "rms_fermi_velocity_1e5_m_per_s": 2.07, "resistivity_times_mean_free_path_1e-16_ohm_m2": 31.8, "lowest_plasma_frequency_eV": 1.77, "highest_plasma_frequency_eV": 1.92, "resistivity_times_mean_free_path_along_best_axis_1e-16_ohm_m2": 30.3, "resistivity_times_mean_free_path_along_worst_axis_1e-16_ohm_m2": 35.0}, "ground_state": {"method": "r²SCAN", "program": "dft", "energy_above_hull_meV_per_atom": 48, "magnetic_order": "antiferromagnetic"}, "notes_on_the_results": {"notes": ["The plasma frequency is 1.92 eV in the ab plane and 1.77 along c, with a root mean square of 1.87. On their own k-mesh, these sums have 0.59 states per eV and atom at the Fermi level.", "The resistivity times λ is 30.3 × 10⁻¹⁶ Ω m² in the ab plane and 35.0 along c, with a harmonic mean of 31.8.", "The remaining notes are on the crystal's structure and ground state.", "In its magnetic order, a distortion shifts atoms by up to 0.01 Å, which is averaged out in the structure that is given."]}, "run_times": {"this_property": ["r²SCAN single point with band energies, 25 runs (18 atoms, 300 k-points, spin-polarised): from 75 s (bands at 69 k-points) to 4.8 min (bands at 320 k-points) on 16 vCPUs (AMD EPYC), summing to 93 min.", "BoltzTraP2, band interpolation and Boltzmann transport, 4 runs (18 atoms, 18 bands): from 4 s (163 irreducible k-points) to 11 s (1,357 irreducible k-points) on 4 vCPUs (AMD EPYC), summing to 25 s.", "BoltzTraP2, band interpolation and Boltzmann transport (18 atoms, 18 bands, 3,727 irreducible k-points): 81 s on 32 vCPUs (AMD EPYC).", "Together these used 26 vCPU-hours."]}}